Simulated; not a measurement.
{"formula": "CuMg6ZnO8", "space_group": "P4/mmm", "property": "altermagnetism and spin splitting", "method": {"name": "r²SCAN+U (U = 3 eV on Cu)", "program": "dft", "known_error": "Its classing of a given order agreed with a second analysis for all 137 antiferromagnets in our tests, so it is as sure as the calculated order and structure."}, "notes": ["These values belong to the calculated collinear order, which may well not be the real one, and another order would have others.", "In the calculated order, spins are opposed in half of the Cu–Cu pairs at 4.25 Å and in all at 6.01 Å. The real crystal's pattern can be another.", "The remaining notes are on the crystal's structure and ground state.", "In our tests on ten oxides and oxychlorides of divalent Cu, the gap in r²SCAN with a U missed measured ones by 0.4 eV on average, and was from 1.0 too narrow to 0.4 too wide.", "r²SCAN+U can choose the wrong magnetic order, or give one to a crystal that really has none."], "caution": "The crystal's structure or ground state is in some doubt; see the notes after the results.", "structure": {"cell": {"a": 4.25, "c": 8.308}, "sites": [["Cu", "1a", 0, 0, 0], ["Mg", "1b", 0, 0, 0.5], ["Mg", "1d", 0.5, 0.5, 0.5], ["Mg", "4i", 0, 0.5, 0.2459], ["Zn", "1c", 0.5, 0.5, 0], ["O", "2e", 0, 0.5, 0.5], ["O", "2f", 0, 0.5, 0], ["O", "2g", 0, 0, 0.2457], ["O", "2h", 0.5, 0.5, 0.2529]], "relaxed_in": "r²SCAN+U (U = 3 eV on Cu)", "starting_structure": "a calculated one from the Alexandria database"}, "values": {"is_altermagnet": false, "largest_spin_moment_within_a_sphere_μB": 0.7}, "ground_state": {"method": "r²SCAN+U", "program": "dft", "energy_above_hull_meV_per_atom": 39, "magnetic_order": "antiferromagnetic", "kind_of_order_is_decided_in_this_method": false}, "notes_on_the_results": {"notes": ["It isn't an altermagnet, since a translation takes one spin's atoms to the other's, which makes the two spins' bands the same at every k-point. None of the orders that were searched is one.", "The remaining notes are on the crystal's structure and ground state.", "The magnetic order is undecided, since the lowest states are too close to rank with confidence."]}}